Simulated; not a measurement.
{"formula": "Li2CuAl2", "space_group": "R-3m", "property": "Bader charges", "method": {"name": "r²SCAN, with Bader's analysis of the density", "program": "our DFT code", "known_error": "In our tests on over 100 crystals, our DFT code's and VASP's mean charges of an element differed by 0.01 e in the median, and by about 0.3 e at most, in perchlorates, where our DFT code's match a calculation with all the electrons."}, "notes": ["A Bader charge is not an oxidation state: in a salt it's usually smaller, and in an alloy it also counts how the atoms share the space.", "Our own script averages the atoms' charges, and gives any maximum of the density on a bond between two like atoms of a non-metal or metalloid to those atoms.", "Electrons between the atoms, as in an electride, count as an atom's unless the density has a maximum there."], "values": {"mean_charges_e": {"Li": 0.83, "Cu": -2.48, "Al": 0.41}, "mean_basin_volumes_Å3": {"Li": 3.4, "Cu": 27.7, "Al": 17.0}}, "structure": {"cell": {"a": 4.202, "c": 13.436}, "sites": [["Li", "6c", 0, 0, 0.1917], ["Cu", "3a", 0, 0, 0], ["Al", "6c", 0, 0, 0.3905]], "relaxed_in": "r²SCAN", "starting_structure": "a calculated one from the Alexandria database"}, "ground_state": {"method": "r²SCAN", "program": "our DFT code", "energy_above_hull_meV_per_atom": 0, "magnetic_order": "none"}, "run_times": {"this_property": ["Our DFT code, r²SCAN single point with Bader charges (5 atoms, 1,600 k-points): 15 s on 4 vCPUs (Intel Xeon)."]}}